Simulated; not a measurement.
{"film": "amorphous SnO₂", "guest": "Pb", "charge": "+2", "method": "Plane-wave PAW DFT in our DFT code, at Γ, in fixed periodic cells with one added atom of the guest. Many starts were proposed by a learned potential, and r²SCAN found every structure here, with a cutoff of 330 eV, coarse grids and a held total spin. Energies are single points at those structures, with a free spin and the program's search for lower electronic states, in r²SCAN, r²SCAN+rVV10 and PBEsol at 570 eV, and in HSE06 and DD-PBE0 at 510 eV. (The cutoffs are smooth, and the program's warnings quote their upper ends, 10% higher.) Another method may prefer another site, spin or path than r²SCAN's. DD-PBE0 is PBE0 with 1/ε∞ of exact exchange, here 0.23. A full shell with a wide gap was tested for a magnetic state only in r²SCAN. There is no spin–orbit coupling, and no thermal or zero-point term. A cell's highest filled and lowest empty Kohn–Sham levels are given where they lie at the guest, shifted for its images, which can put them outside the gap.", "cells": "The film is modelled by 6 periodic cells, with no surface, which were chosen from 8 for a low energy and a wide gap. First the learned potential PET-MAD-S 1.6 quenched them from the melt at a median rate of about 60 K/ps, with springs to keep hot anions from pairing. r²SCAN, in an earlier build of our DFT code, then aged each by keeping whichever of over 100 local disturbances lowered it, and r²SCAN+rVV10 relaxed it to zero stress. This record uses 2 of them.", "check_against_measurements": "This film and charge haven't been checked. In the method's main check, which it missed, singly charged ions' barriers in SiO₂ and As₂Se₃ were about a quarter too low. Six looser comparisons were from 56% too low to 31% too high, and four disputed or doubtful measurements were missed by factors of 2 to 9.", "known_errors": "Cells' barriers scatter by a median 21% of their mean. A missed chain leaves a barrier too high, and a missed site too low. Searched twice as hard from another seed, 11 barriers under 2.8 eV moved by a mean of 7% (37% at worst). Higher ones are usually too high: 11 moved by a mean of 12% (39% at worst), mostly downwards. The RPA, at r²SCAN's structures, differed from 113 full shells' barriers by a mean of 4%, and VASP's r²SCAN from 14 barriers by 1%. In cells four times as large, 9 barriers at charge +1 moved by a mean of 1.4%, and 3 other saddles weren't found again. Real films have rarer and deeper traps, and other defects, than a few small cells do.", "film_alone": {"atoms_in_a_cell": {"O": 70, "Sn": 35}, "density_g_per_cm3": 6.86, "r²SCAN_permittivity_at_Γ_as_a_median_of_three_cells": {"static": 14.66, "optical": 4.26}, "gap_at_Γ_eV": {"r²SCAN": 1.22, "r²SCAN+rVV10": 1.19, "PBEsol": 0.62, "HSE06": 2.26, "DD-PBE0": 2.8}}, "definitions": "A cell's barrier is the highest top on the lowest chain of hops found that takes the guest from its lowest site to a site at least 10 Å away, and counts from the lowest site. The search, in r²SCAN, pulled the guest from the low sites in many directions, ran elastic bands between some of them, converged the saddles that mattered, and relaxed to both sides of each. The other methods were run only at the first site and r²SCAN's one or two highest tops, so they can miss their own highest. It's that atom's own barrier, with no field and no other defect. The charge is the whole cell's, and the barrier has no correction for its images. The film's strain energy is that of its atoms as they stand, with the guest taken away, over the untouched film. Its lasting change compares the last site with the first, each emptied and relaxed. Two of the film's atoms count as bonded up to 0.33 Å over their covalent radii's sum, unless both are Si, Ge, B or P and they share two or more N, O or C neighbours. A bond is listed as broken or made only if their distance also changes by over 0.5 Å, and a metal's contacts with metals, Si or Ge aren't listed.", "methods_spread_percent_of_r²SCAN's": 4, "methods_agree_on_the_cells'_order": true, "rates": {"about": "log₁₀ of the rate a second of such a move, from each method's mean barrier, with an assumed prefactor of 10¹³ a second, no field, and the film and the charge unchanged. An error of 0.2 eV is 1.5 powers of ten at 400 °C.", "100 °C": {"r²SCAN": -35.9, "r²SCAN+rVV10": -35.9, "PBEsol": -33.7, "HSE06": -34.1, "DD-PBE0": -34.1, "r²SCAN's_slowest_and_fastest_cells": [-40.9, -30.9]}, "400 °C": {"r²SCAN": -14.1, "r²SCAN+rVV10": -14.1, "PBEsol": -12.9, "HSE06": -13.1, "DD-PBE0": -13.1, "r²SCAN's_slowest_and_fastest_cells": [-16.9, -11.3]}}, "by_cell": {"cell 2": {"search": "8 paths that a learned potential proposed, 331 pulls and 11 bands met 149 sites and 45 converged saddles, in 15,581 force calls, of which the last 5,016 gained little or nothing.", "barrier_eV": {"r²SCAN": 3.99, "r²SCAN+rVV10": 4.0, "PBEsol": 3.81, "HSE06": 3.76, "DD-PBE0": 3.77}, "r²SCAN": {"lowest_site": {"film's_bonds_changed": {"broken": {"Sn–O": 13}, "made": {"Sn–O": 11}}, "neighbours_Å": "O 2.13, O 2.29, O 2.32, O 2.38, O 2.39, O 2.43", "guest's_Bader_charge_e": 1.77, "cell's_moment_μB": 0, "film's_strain_energy_eV": 2.99}, "highest_top": {"distance_from_the_lowest_site_Å": 9.8, "film's_bonds_changed_since_then": {"broken": {"Sn–O": 28}, "made": {"Sn–O": 26}}, "neighbours_Å": "O 2.27, O 2.29, O 2.42, O 2.42, O 2.59", "guest's_Bader_charge_e": 1.53, "cell's_moment_μB": 0, "film's_strain_energy_eV": 5.38}, "hops": [{"top_eV": 2.04, "neighbours_at_the_top_Å": "O 2.12, O 2.19, O 2.23", "next_site_eV": 1.18, "neighbours_there_Å": "O 2.20, O 2.23, O 2.40, O 2.42, O 2.47", "guest_moves_Å": 3.0, "film's_largest_move_Å": 1.3, "lesser_sites_passed": 1}, {"top_eV": 3.98, "neighbours_at_the_top_Å": "O 2.21, O 2.33, O 2.40, O 2.44, O 2.46, O 2.50", "next_site_eV": 2.3, "neighbours_there_Å": "O 2.12, O 2.15, O 2.23, O 2.23", "guest_moves_Å": 0.9, "film's_largest_move_Å": 2.6, "lesser_sites_passed": 2}, {"top_eV": 3.83, "top_is": "the highest point of a pull or a band, as no saddle converged", "neighbours_at_the_top_Å": "O 2.08, O 2.11, O 2.12, O 2.34, O 2.43, Sn 2.70", "next_site_eV": 0.79, "neighbours_there_Å": "O 2.17, O 2.21, O 2.25, O 2.30, O 2.53, O 2.64", "guest_moves_Å": 1.7, "film's_largest_move_Å": 1.8, "lesser_sites_passed": 3}, {"top_eV": 3.57, "neighbours_at_the_top_Å": "O 2.06, O 2.15, O 2.29, O 2.37, O 2.56, Sn 2.73", "next_site_eV": 1.23, "neighbours_there_Å": "O 2.21, O 2.22, O 2.26, O 2.27, O 2.33, O 2.38, O 2.40", "guest_moves_Å": 3.4, "film's_largest_move_Å": 3.4, "lesser_sites_passed": 8}, {"top_eV": 2.91, "neighbours_at_the_top_Å": "O 2.06, O 2.23, O 2.27, O 2.27, O 2.37, O 2.56", "next_site_eV": 1.96, "guest_moves_Å": 2.6, "film's_largest_move_Å": 2.6, "lesser_sites_passed": 4}, {"top_eV": 3.99, "neighbours_at_the_top_Å": "O 2.27, O 2.29, O 2.42, O 2.42, O 2.59", "next_site_eV": 2.73, "neighbours_there_Å": "O 2.23, O 2.28, O 2.37, O 2.39, O 2.43, O 2.47", "guest_moves_Å": 2.6, "film's_largest_move_Å": 1.5, "lesser_sites_passed": 2}], "film's_bonds_changed_at_the_end": {"broken": {"Sn–O": 33}, "made": {"Sn–O": 31}}, "lasting_change_in_the_film_eV": 2.46}}}, "doubts": ["Some of these results are doubtful; see the notes after them."], "notes_on_the_results": {"doubts": ["At the lowest site in cell 1, in r²SCAN, r²SCAN+rVV10, PBEsol, HSE06 and DD-PBE0, an electron lies in the film, away from the guest.", "At the lowest site in cell 1, the program questions the state or energy in HSE06 and DD-PBE0 (gap_may_close).", "At the highest top in cell 1, in r²SCAN, r²SCAN+rVV10, PBEsol, HSE06 and DD-PBE0, an electron lies in the film, away from the guest.", "At the highest top in cell 1, the program questions the state or energy in HSE06 and DD-PBE0 (gap_may_close).", "At the lowest site in cell 2, in PBEsol, an electron lies in the film, away from the guest.", "At the highest top in cell 2, in PBEsol, an electron lies in the film, away from the guest.", "In cell 2 the guest leaves the film damaged, so a lower way probably exists, which may be a collective one."]}, "run_times": ["further relaxations at one charge, in r²SCAN at the searches' cutoff, in our DFT code, 2 runs (106 atoms): 59 to 72 s each on one H100.", "a stretch of the search for hops, in r²SCAN at the searches' cutoff, in our DFT code, 4 runs (106 atoms): 299 to 1,319 s each on one H100.", "searches for saddles and their ends with a learned potential, and not DFT, 4 runs (106 atoms): 608 to 617 s each on one shared H100.", "saddles from proposed paths, in r²SCAN at the searches' cutoff, in our DFT code, 2 runs (106 atoms): 126 to 189 s each on one H100.", "single points in r²SCAN, with the search for lower states, in our DFT code, 8 runs (105 to 106 atoms): 181 to 1,015 s each on 8 vCPUs (AMD EPYC 9755).", "single points in r²SCAN, then r²SCAN+rVV10, then PBEsol, with the search for lower states, in our DFT code, 6 runs (106 atoms): 152 to 238 s each on 8 vCPUs (AMD EPYC 9755).", "single points in HSE06, then DD-PBE0, with the search for lower states, in our DFT code, 6 runs (106 atoms): 28 to 37 s each on one H100.", "relaxations of the film with the guest taken out, in r²SCAN at the searches' cutoff, in our DFT code, 2 runs (105 atoms): 208 to 850 s each on 4 vCPUs (AMD EPYC 9755)."]}